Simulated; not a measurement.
{"formula": "SrHf3N4", "space_group": "P6_3/mmc", "property": "orbital make-up of the electronic states", "method": {"name": "r²SCAN, with Löwdin's projections of the states", "program": "our DFT code", "known_error": "In our tests on 61 crystals, our DFT code and VASP agreed within 0.05 eV on a centre and 1 point on a share nine times in ten, but another choice of orbitals often changes a share by 10 to 60% of itself, and typically moves a centre by 0.1 eV, or by 0.3 for an early metal's d and 0.7 for a metal's p."}, "notes": ["Our DFT code projects the states on free atoms' orbitals, made orthogonal by Löwdin's method, and our own script averages over energy, so counts and shares are approximate.", "A shell's centre is the mean energy of the middle 80% of its filled states, over all its element's atoms, and its marks are the means around their 10% and 90% points. Its count includes its share of the bonds, so a formally empty shell has one too.", "What a shell has below the lowest energy that is counted, as in the 2s bands of N, O and F, is left out, so its count can be short.", "Energies are from the Fermi level, and states are counted down to −12 eV. A shell may have gaps between its marks, so its centre is a mean and needn't be a level. Weight in a distant band can pull a mark far out, and the centre too.", "Densities of states are of both spins, and are converged to about 5%, except beside narrow peaks and in dips. Those at the Fermi level are averaged over about 0.1 eV, so beside a steep edge they take in its tail.", "The rest of the states lies in shells that aren't named, such as most elements' outer s, or in no orbital, as between the atoms. Most metals' empty p shells aren't projected on, so their neighbours' counts and shares take in part of that weight.", "The empty d shell of Sr is projected on for the shares, and not for the counts.", "The d shell of Sr is wide enough to take in part of the neighbours' states, so its weight at the Fermi level can be too high.", "These states are calculated without spin–orbit coupling, which would split Hf 5d."], "structure": {"cell": {"a": 3.255, "c": 22.298}, "sites": [["Sr", "2c", "1/3", "2/3", 0.25], ["Hf", "2a", 0, 0, 0], ["Hf", "4f", "1/3", "2/3", 0.6179], ["N", "4e", 0, 0, 0.1689], ["N", "4f", "1/3", "2/3", 0.0582]], "relaxed_in": "r²SCAN", "starting_structure": "a calculated one from the Alexandria database"}, "values": {"filled_shells": {"Hf 5d": {"electrons_per_atom": 2.3, "centre_eV": -4.72, "lower_mark_eV": -7.1, "upper_mark_eV": -0.8}, "N 2p": {"electrons_per_atom": 4.3, "centre_eV": -4.9, "lower_mark_eV": -6.9, "upper_mark_eV": -3.3}}, "states_at_the_fermi_level_per_eV_per_atom": 0.2, "mean_states_per_eV_per_atom_in_ranges_from_the_fermi_level": {"−1.5 to 0 eV": 0.14, "−0.3 to 0 eV": 0.19, "0 to 0.3 eV": 0.24, "0 to 1.5 eV": 0.31}, "shares_at_the_fermi_level_percent": {"Hf 5d": 65, "N 2p": 16, "Sr 4d": 14, "the rest": 5}, "states_at_the_fermi_level_per_eV_per_atom_of_its_element": {"Sr 4d": 0.21, "Hf 5d": 0.34, "N 2p": 0.065}}, "ground_state": {"method": "r²SCAN", "program": "our DFT code", "energy_above_hull_meV_per_atom": 14, "magnetic_order": "none"}, "notes_on_the_results": {"notes": ["Within 1.5 eV of the Fermi level the density of states, per eV and atom and averaged over about 0.1 eV, is highest (0.38) at +1.15 eV. Within 1.5 eV of the Fermi level it is lowest (0.097) at the lower end of that range."]}, "run_times": {"this_property": ["Our DFT code, r²SCAN single point with density of states, 2 runs (16 atoms, 507 k-points, 1,587-point k-mesh for the density of states): 24 to 26 s each on 16 vCPUs (AMD EPYC).", "Of these, the runs added for the analysis of the shells (methods run: r²SCAN) used 6.4 vCPU-minutes.", "Of these, the runs added for the analysis of the Fermi level (methods run: r²SCAN) used 6.9 vCPU-minutes.", "A calculation may also rest on runs that weren't added for it."]}}